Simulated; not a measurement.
{"formula": "As2Te3", "space_group": "C2/m", "property": "a dopant's or impurity's charge states, levels and formation energy", "of": {"defect": "interstitial Mn"}, "series": ["Guests between the atoms in As2Te3 (C2/m)", "Mn between the atoms in different crystals"], "results": {"r²SCAN+rVV10": {"method": {"name": "r²SCAN+rVV10 supercell at one k-point, searched from several starting structures in PBEsol, with more supplied afterwards, corrected for its size, and set against HSE06's band edges, with the energies of the states that are stable or nearly so from a larger supercell of 100 atoms at four k-points", "program": "VASP 6.6.1 for the supercells and the alignment of the band edges, and our DFT code for the host's permittivities, gap in HSE06 and competing phases, with our own scripts for the search, the relaxations and the size correction", "known_error": "As it's run here, against 10 measured levels of interstitials (all in Si or Ge), this method was 0.08 eV off on average, or 7% of the gap (18% at worst), where guessing mid-gap is 27% off. Any that it didn't find in the gap (2) count as at its edge. That passed our mark. For impurities of all sorts it missed our pass mark in Ge, since it lacked over a fifth of the levels and it often mistook the change from one guest to another: 29 levels were 24% of the gap off on average, and mostly too high. The tests of the method as it's run here weren't blind: the calculation, and our rules for which values count, were refined after results on those cases had been seen, though nothing was fitted to them. Formation energies were checked only for 8 interstitial 3d metals in Si, and were 0.43 eV (16%) from measured ones on average, and mostly too low.", "formation_energies": "They are VASP's, all lowered by 0.02 eV, which is our DFT code's difference from it on single points at a charge of +2, each with its own elements. That is because VASP's PAW files here are lighter."}, "values": {"host_band_gap_in_HSE06_eV": 0.76, "stable_charges": [2, -1], "further_charges_may_be_stable": true, "transition_levels": [{"charges": "+2/-1", "above_valence_band_eV": 0.57, "below_conduction_band_eV": 0.19}], "formation_energy_with_fermi_level_at_valence_band_top_eV": {"+2": 0.23, "+1": 0.97, "0": 1.45, "-1": 1.94}, "formation_energy_with_fermi_level_in_mid_gap_eV": 0.99, "growth_for_these_energies": {"favours_the_defect": "most", "chemical_potentials_from_elements_at_0_K_eV": {"Mn": -1.32}, "in_equilibrium_with": ["elemental As", "solid MnTe₂ from the Materials Project"]}, "unpaired_electrons": {"+2": 5, "-1": 4}}, "bader_charges": {"method": "Bader's partition of r²SCAN+rVV10's density in our DFT code, on VASP's structures and spins, in units of e. They are usually much smaller than formal charges.", "by_the_cell's_charge": {"+2": {"guest": 0.96, "nearest_neighbours": [{"element": "As", "count": 2, "mean_charge": 0.21, "in_the_perfect_crystal": 0.23}, {"element": "Te", "count": 6, "mean_charge": -0.23}]}, "−1": {"guest": 0.91, "nearest_neighbours": [{"element": "As", "count": 1, "mean_charge": -0.25, "in_the_perfect_crystal": 0.08}, {"element": "Te", "count": 5, "mean_charge": -0.28, "in_the_perfect_crystal": -0.09}]}}}, "second_code": {"method": "Our DFT code repeated the stable states in r²SCAN+rVV10 as single points on VASP's structures and spins, with its own PAW files and its own energies of the elements. It then searched each for a lower electronic state, with the spin free and the atoms held. The structures, the band edges, any change in a larger supercell and any hydrogen-like estimate are taken from the first calculation, so those aren't checked.", "levels_above_valence_band": {"(+2/−1)": {"VASP_eV": 0.57, "dft_eV": 0.57, "difference_as_percent_of_the_gap": 0.3}}, "formation_energy_from_the_elements_in_mid_gap": {"VASP_eV": -0.31, "dft_eV": -0.33, "difference_as_percent": -5.4}, "search_by_charge": {"+2": "It found no state more than 0.05 eV lower.", "−1": "It found no state more than 0.05 eV lower."}}}, "HSE06": {"method": {"name": "HSE06 supercell at one k-point, with the atoms relaxed from where r²SCAN+rVV10 left them after a search in PBEsol, and from the structures that were supplied afterwards, and corrected for its size, with r²SCAN+rVV10's changes of energy in a larger supercell of 100 atoms at four k-points", "program": "Our DFT code, after the semilocal runs in VASP 6.6.1, with our own scripts for the search, the relaxations and the size correction", "known_error": "As it's run here, against 9 measured levels of interstitials (all in Si or Ge), this method was 0.13 eV off on average, or 12% of the gap (28% at worst), where guessing mid-gap is 26% off. Any that it didn't find in the gap (2) count as at its edge. That missed our pass mark, since it lacked over a fifth of the levels. It gave no value for 1 more. For impurities of all sorts it missed our pass mark in Ge, since it lacked over a fifth of the levels and it often mistook the change from one guest to another: 30 levels were 24% of the gap off on average, and mostly too high. The tests of the method as it's run here weren't blind: the calculation, and our rules for which values count, were refined after results on those cases had been seen, though nothing was fitted to them."}, "values": {"host_band_gap_eV": 0.73, "stable_charges": null, "transition_levels": [{"charges": "+2/-1", "above_valence_band_eV": null, "below_conduction_band_eV": null}]}}, "DD-RSH-CAM": {"method": {"name": "DD-RSH-CAM supercell at one k-point, with the atoms relaxed from where r²SCAN+rVV10 left them after a search in PBEsol, and from the structures that were supplied afterwards, and corrected for its size, with r²SCAN+rVV10's changes of energy in a larger supercell of 100 atoms at four k-points", "program": "Our DFT code, after the semilocal runs in VASP 6.6.1, with our own scripts for the search, the relaxations and the size correction", "known_error": "As it's run here, against 9 measured levels of interstitials (all in Si or Ge), this method was 0.23 eV off on average, or 20% of the gap (54% at worst), and mostly too high, where guessing mid-gap is 26% off. Any that it didn't find in the gap (2) count as at its edge. That missed our pass mark, since it lacked over a fifth of the levels. It gave no value for 1 more. For impurities of all sorts it missed our pass mark in Ge, since it lacked over a fifth of the levels and it often mistook the change from one guest to another: 30 levels were 23% of the gap off on average, and mostly too high. The tests of the method as it's run here weren't blind: the calculation, and our rules for which values count, were refined after results on those cases had been seen, though nothing was fitted to them."}, "values": {"host_band_gap_eV": 0.6, "stable_charges": null, "transition_levels": [{"charges": "+2/0", "above_valence_band_eV": null, "below_conduction_band_eV": null}, {"charges": "0/-1", "above_valence_band_eV": null, "below_conduction_band_eV": null}]}}}, "formation_energy_from_the_elements_in_mid_gap": {"about": "The guest comes from its element at 0 K, and any atom that it replaces returns to its own, so no compound limits their chemical potentials. The Fermi level is in the middle of HSE06's gap, and each method has its own lowest charge there. The elements have r²SCAN's structures and magnetic orders in each method, but for weak moments and moves worth under 0.05 eV, and any change that r²SCAN found in a larger supercell is added in each. Unless it's noted otherwise, the r²SCAN and rev-vdW-DF2 values are VASP's, shifted by our DFT code's difference from it on single points in r²SCAN. The HSE06 value comes from the same code and supercells as its levels, with no dispersion forces. The rev-vdW-DF2 value comes from single points in VASP on r²SCAN's structures and spins, at each charge within 0.5 eV of the lowest in r²SCAN. HSE06's and rev-vdW-DF2's formation energies haven't been checked against measurements.", "r²SCAN+rVV10": {"program": "VASP, shifted towards our DFT code", "charge": 2, "energy_eV": -0.33}, "HSE06": {"no_value": "It isn't settled in this method."}, "rev-vdW-DF2": {"program": "VASP, shifted towards our DFT code", "charge": 2, "energy_eV": 0.37}, "agreement": {"on_the_sign": "they disagree", "spread_eV": 0.7, "spread_as_percent_of_the_mean_size": 200}}, "explaining_quantities": {"about": "These are for the first supercell, and the charges that came out stable, except those whose energy is only an estimate. Each functional relaxes from the last one's structure, and stops once it's predicted to gain under 8 meV more (16 in r²SCAN, after its first step), so distances may be a few hundredths of an Å off its own minimum, or still the last one's. One k-point can split bonds that should be equal, by as much as 6% for a soft centre in a narrow gap, and so a splitting of that size doesn't show a real distortion. A guest's move off its site may be false too. Orbitals are Kohn–Sham ones at the supercell's one k-point, which misses the band edges, and count from that functional's own valence-band top with no correction for the cell's charge, so they aren't transition levels. The nearest atoms needn't all be bonded.", "host_band_edges_on_r²SCAN+rVV10's_structure_with_the_mean_potentials_aligned": {"r²SCAN+rVV10": {"valence_band_top_eV": 0.0, "conduction_band_bottom_eV": 0.52}, "HSE06": {"valence_band_top_eV": -0.15, "conduction_band_bottom_eV": 0.61}}, "host_static_permittivity_in_r²SCAN_principal_values": [21.2, 119.8, 139.8], "r²SCAN+rVV10": {"moments_and_shares": "within VASP's atomic spheres", "by_charge": {"+2": {"nearest_atoms_Å": {"Te": [2.83], "As": [3.32, 3.33]}, "largest_move_of_a_host_atom_Å": 0.17, "the_cell's_moment_μB": 5, "moment_on_the_guest_μB": 4.24, "highest_filled_orbital": {"eV": -0.06, "percent_on_the_guest": 5}, "lowest_empty_orbital": {"eV": 0.57, "percent_on_the_guest": 5}}, "-1": {"nearest_atoms_Å": {"Te": [2.83, 2.91, 2.98]}, "largest_move_of_a_host_atom_Å": 2.77, "the_cell's_moment_μB": 4, "moment_on_the_guest_μB": 3.98, "highest_filled_orbital": {"eV": 0.06, "percent_on_the_guest": 18}, "lowest_empty_orbital": {"eV": 0.58, "percent_on_the_guest": 20}}}}, "HSE06": {"moments_and_shares": "Hirshfeld's and Voronoi's, in our DFT code", "by_charge": {"+2": {"is_settled": false, "nearest_atoms_Å": {"Te": [2.86, 2.86, 2.86, 2.88, 2.88], "As": [3.34, 3.34]}, "largest_move_of_a_host_atom_Å": 0.2, "the_cell's_moment_μB": 5, "moment_on_the_guest_μB": 4.47, "highest_filled_orbital": {"percent_on_the_guest": 2}, "lowest_empty_orbital": {"eV": 0.85, "percent_on_the_guest": 2}}, "-1": {"is_settled": false, "nearest_atoms_Å": {"Te": [2.7, 2.91, 2.94, 3.02]}, "the_cell's_moment_μB": 4, "moment_on_the_guest_μB": 4.32, "highest_filled_orbital": {"eV": -0.06, "percent_on_the_guest": 5}, "lowest_empty_orbital": {"eV": 0.67, "percent_on_the_guest": 8}}}}, "DD-RSH-CAM": {"moments_and_shares": "Hirshfeld's and Voronoi's, in our DFT code", "by_charge": {"+2": {"is_settled": false, "nearest_atoms_Å": {"Te": [2.91, 2.91], "As": [3.35, 3.35]}, "largest_move_of_a_host_atom_Å": 0.22, "the_cell's_moment_μB": 5, "moment_on_the_guest_μB": 4.63, "highest_filled_orbital": {"eV": -0.12, "percent_on_the_guest": 1}, "lowest_empty_orbital": {"eV": 0.72, "percent_on_the_guest": 2}}, "0": {"is_settled": false, "nearest_atoms_Å": {"Te": [2.7, 2.74, 2.74]}, "largest_move_of_a_host_atom_Å": 1.43, "the_cell's_moment_μB": 5, "moment_on_the_guest_μB": 4.67, "highest_filled_orbital": {"eV": -0.08, "percent_on_the_guest": 3}, "lowest_empty_orbital": {"eV": 0.78, "percent_on_the_guest": 1}}, "-1": {"is_settled": false, "nearest_atoms_Å": {"Te": [2.74, 2.89, 2.93, 2.98, 3.03]}, "largest_move_of_a_host_atom_Å": 2.89, "the_cell's_moment_μB": 4, "moment_on_the_guest_μB": 4.57, "highest_filled_orbital": {"eV": -0.03, "percent_on_the_guest": 3}, "lowest_empty_orbital": {"eV": 0.47, "percent_on_the_guest": 4}}}}}, "structure": {"host": {"relaxed_in": "r²SCAN+rVV10", "relaxed_by": "our DFT code", "cell": {"a": 14.613, "b": 4.022, "c": 9.989, "beta": 94.73}, "sites": [["As", "4i", 0.1175, 0, 0.4386], ["As", "4i", 0.2951, 0, 0.8586], ["Te", "4i", 0.1283, 0, 0.9679], ["Te", "4i", 0.2785, 0, 0.3361], ["Te", "4i", 0.4653, 0, 0.7121]], "starting_structure": "a measured one from the Crystallography Open Database"}, "defect_in_r²SCAN+rVV10": {"supercell_vectors_Å": [[-0.856, 0.0, 9.952], [7.307, -10.054, 0.024], [7.307, 10.054, 0.024]], "the_16_nearest_atoms_from_the_guest_by_charge_Å": {"+2": [["Te", 1.92, 2.04, -0.35], ["Te", 1.92, -2.04, -0.36], ["Te", -1.93, -2.04, 0.36], ["Te", -1.92, 2.04, 0.37], ["Te", -0.08, 0.0, -2.86], ["Te", 0.07, 0.0, 2.87], ["As", 2.97, 0.0, 1.5], ["As", -2.97, 0.0, -1.49], ["As", 1.14, -2.09, 4.2], ["As", -1.15, 2.08, -4.2], ["As", -1.16, -2.09, -4.2], ["Te", -0.14, 4.04, -2.66], ["Te", 0.14, -4.04, 2.66], ["As", 1.16, 2.07, 4.22], ["Te", -0.15, -4.04, -2.66], ["Te", 0.15, 4.03, 2.69]], "-1": [["As", 1.63, 0.26, -1.92], ["Te", -2.25, -0.11, 1.41], ["Te", 1.35, 1.77, 1.74], ["Te", -1.31, 1.87, -1.74], ["Te", 1.26, -2.04, 1.64], ["Te", -1.11, -2.1, -1.8], ["As", 3.51, -0.77, -0.71], ["As", -1.17, 1.83, 3.18], ["As", -1.21, -2.04, 3.09], ["As", 0.43, 3.93, 0.47], ["As", -3.63, -2.01, -0.99], ["As", 0.36, -4.25, 0.42], ["Te", 2.58, -2.57, -2.43], ["As", -3.86, 1.75, -1.09], ["Te", 2.5, 2.57, -2.53], ["As", -1.98, -0.17, -4.01]]}}}, "notes": {"on all the methods": ["Charges from +6 to −3 were calculated, in a supercell of 50 atoms whose images lie 10.0 Å apart. There, at one mean-value k-point, away from Γ, VASP relaxed 245 defect structures with PBEsol, and then, with r²SCAN+rVV10, the best at each charge that the defect held. A relaxation stops, often at its first step in the second functional, once it is predicted to gain under 4 meV more in the first or 8 meV in the second (16 after its first step), and that gain is counted. One that runs out of steps may have up to 50 meV left. The size correction (after Kumagai and Oba) uses a static permittivity of 21 to 140 by axis. Of the structures in PBEsol, 96 began from random places, at charges of +2, +1, 0 and −1, and 26 of these came to no usable end. An earlier best structure at each such charge was also relaxed further in PBEsol, towards a tolerance of 0.2 meV. Where PBEsol left other forms near the best there, the lowest few were relaxed in r²SCAN+rVV10 too. Last, seven in PBEsol began from the best structure of a nearby charge. That stage, with its finds carried to nearby charges, lowered the first supercell's own state by 0.08 eV at +1 and 0.43 eV at −1. Since the first supercell's size can decide between close structures, eight more of them, at charges of +2, +1, 0 and −1, were relaxed in r²SCAN+rVV10 in a larger one too. So were four that came of relaxing a winner's structure at a nearby charge in the first supercell, at charges of +2, +1 and 0. For the charge 0 such a structure lies 0.19 eV (25% of HSE06's gap) below the earlier choice there, and 0.18 eV above it in the first supercell. It began from a structure that had won at −1, and takes the earlier one's place in both cells. For the charge −1 such a structure lies 0.28 eV (37% of HSE06's gap) below the earlier choice there, and 0.09 eV above it in the first supercell. It takes that one's place in both cells. Unless it was supplied later, a structure that was replaced didn't go on to the hybrids, in which it could be the lower. After all that, one more structure was supplied, since other runs of ours suggested a lower state or a further stable charge. At −1 there was one that we had reached by relaxations, at this charge or others, from a structure that our searches by DFT had found for another guest in this crystal. That one was relaxed in r²SCAN+rVV10 in the first supercell and, if it was sound there, in the larger one, which decides. That lowered r²SCAN+rVV10's own state by 0.32 eV at −1. Each form that we had reached so was also tried in PBEsol at any nearby charge where it seemed promising, and only the best were supplied.", "But for what was supplied, only its likeliest places and some random ones were calculated, so a lower one may have been missed.", "A guest that takes a host atom's site, and leaves that atom between the others, can count as this defect too, but the search often misses such forms. The values aren't compared with those of the two as separate defects, which may cost less.", "At a charge of −1 it has in effect taken one As's site in the first supercell, so the atom without a site is the host's.", "Only the nearest neighbours are listed, so longer bonds may be left out.", "Every value leaves out spin–orbit coupling, which in r²SCAN+rVV10 narrows the host's gap by 0.14 eV (26%).", "The host was relaxed with its symmetry kept. On a coarser k-mesh that both codes took, VASP's gap with the supercell's PAW files differs from our DFT code's in HSE06 by −0.042 eV (−5.5%), and in DD-RSH-CAM by −0.019 eV (−3.1%). The conduction-band bottom is set by our DFT code's gap, so depths below it from VASP's cells would change by as much against VASP's own.", "DD-RSH-CAM's share of exact exchange comes from the electronic permittivity in r²SCAN, and wasn't made self-consistent. Fitted to the screening in the random-phase approximation on r²SCAN's bands, its inverse range is 1.20 Å⁻¹.", "The search can still miss a lower structure. In 91 settled defects of a random sample, twelve further random starting structures at each charge that they held lowered the least energy at some Fermi level by over 0.1 eV in 11, in r²SCAN's first supercell. The median of those falls was 0.4 eV (17% of the gap), and the largest 1.9 eV. Counting unstable charges too, 27 of 424 states fell by over 0.1 eV. This record's search had one more round than was tested there, and how often that still misses a structure wasn't measured.", "At a charge of +1 and −1, the search's last stage replaced its earlier state, for a gain of under 0.5 eV. That earlier state could still be the lower in a larger supercell or a hybrid.", "To scale any error here, 0.1 eV is 13% of this crystal's gap in HSE06. The tests and other runs of ours that the methods' notes cite mostly used earlier builds of the programs."], "on r²SCAN+rVV10": ["At a charge of −3, HSE06's search found another spin lower, by up to 1.47 eV. That may not have been run or counted in r²SCAN, so its energy there may be too high, and a level wrong or missing.", "Aligned by the mean electrostatic potential, HSE06's valence-band top lies 0.15 eV below r²SCAN+rVV10's, and its conduction-band bottom 0.09 eV above r²SCAN+rVV10's, whose gap is 0.52 eV with the supercell's settings. Unless it is said below, a deep level stays put while those edges move, so its depth changes by that edge's shift.", "With r²SCAN+rVV10, VASP also relaxed the states that are stable or nearly so in a larger supercell, of 100 atoms whose images lie 14.6 Å apart, and corrected them likewise. That changed their energies by +0.09 eV at +2, +0.11 eV at +1, −0.01 eV at 0 and +0.41 eV at −1. In that cell they and the perfect crystal were last relaxed with four k-points in place of one, which by itself changed their energies by up to 0.03 eV. The results include those changes, while the structures and the relaxation that follows a capture are the first cell's. Any other charge takes the change of the nearest one that was repeated, or of that one's earlier structure where the larger cell chose another. Counting from the valence-band top, and with the structures that the larger cell chose, the first cell alone gave (+2/−1) at 0.46 eV. A still larger cell might move (+2/−1) by up to as much again, either way.", "The level (+2/−1) takes more than one electron at once (negative U), and there the charge +1 lies 0.18 eV higher and 0 lies 0.08 eV higher.", "From its element at 0 K, whatever else that would form, it costs 1.32 eV less.", "At a charge of −1 the defect can capture a hole from the valence-band top, which frees 0.49 eV. Its luminescence isn't settled, since with the atoms held the charge of 0 didn't stay on the defect, so these numbers are only for information. The atoms then rearrange, by 31.5 amu^½ Å in mass-weighted distance, and give 0.01 eV to phonons, so the emission peaks at 0.48 eV. An atom moves by 1.5 Å or more, even to the nearest copy of the final structure. They relax too little within the cell for the phonons' energy to be told from noise, but by a classical estimate the band is 0.05 eV wide at half its height at 300 K. The two states' parabolas cross 5.7 eV up, which is the classical barrier to capture without light. Any error in HSE06's gap passes into these energies. This capture is at the level (0/−1), 0.49 eV above the valence-band top and 0.27 eV below the conduction-band bottom. That isn't among the levels above, since the state at a charge of 0 misses being stable by 0.08 eV where it comes nearest. In that state, with five unpaired electrons and 92% of the atoms' spin on one Mn, it has 1 As at 2.46 Å and 3 Te at 2.62 to 2.68 Å, and one As atom has moved 1.3 Å away from it.", "At a charge of +5, +1, −1 and −3 at least one starting structure didn't settle, or moved atoms too far out for this cell, and is left out. Where Mn has a partly filled d or f shell, its levels are less sure, since r²SCAN misplaces such a shell.", "These further numbers aren't settled. A state at a charge of +3 isn't counted, since some of the charge is in a band. If it is counted, then by r²SCAN+rVV10's own states, at +5, +4, +3, +2, +1, 0, −1, −2 and −3, (+3/+2) lies 0.01 eV above the valence-band top. A carrier in a wide orbital is counted from its band edge there, and moves with it from r²SCAN to HSE06. The energy of so spread a hole depends on the cell. At its one k-point, the perfect crystal's highest filled level lies 0.14 eV below the valence-band top.", "With the Fermi level at the valence-band top, the formation energy is 4.83 eV at a charge of −3. By these runs that charge is never stable, and in a larger cell the defect may not keep it.", "No formation energy is given at a charge of +5, where the spin that lay lowest in PBEsol had some of its charge in a band, so that the one that was kept may be an excited state.", "The search was cut short on the side of more positive charges, so one that isn't counted may be stable near the valence band.", "The chemical potentials rest on energies at 0 K in r²SCAN+rVV10, by our DFT code, of the elements, the host and any competing phases, each relaxed within its symmetry and searched for lower magnetic states in small cells. Those phases were picked from lists of known and predicted crystals by earlier calculations and learned potentials' estimates, so one may have been missed. Unmeasured cells that seem to be only the host with a little of the guest weren't counted."], "on HSE06": ["Our DFT code then relaxed the perfect cell and nine of the defect's structures in HSE06, on the same lattice but without dispersion forces. The perfect cell's atoms moved by up to 0.03 Å, which gained 0.08 eV, and the defect's structures were given the same moves beforehand. The valence-band top and the gap of 0.73 eV are HSE06's by our DFT code for the crystal's own cell, whose atoms were relaxed likewise, but on a k-mesh and with its symmetry kept. That narrowed the gap by 0.03 eV.", "At each structure's end our DFT code searched for a lower electronic state, with the net spin free. The atoms were held in that search, so it can miss a state that is lower only once they have moved. At a charge of +5 it found a state 1.71 eV lower, with a net moment of 2.0 μB, which isn't counted, since a carrier is in a band or a wide orbital there, which gains too much by exchange with itself in so small a cell. At a charge of −3 the state that counts is that search's, with two unpaired electrons, and lies 1.47 eV below the state with no net spin from which the search began, which is part of its gain on relaxing.", "Last, this hybrid relaxed the defect straight from each supplied structure. At −1 that gave the state that counts, whose gain on relaxing is from there.", "With r²SCAN+rVV10, VASP also relaxed the states that are stable or nearly so in a larger supercell, of 100 atoms whose images lie 14.6 Å apart, and corrected them likewise. That changed their energies by +0.09 eV at +2, +0.11 eV at +1, −0.01 eV at 0 and +0.41 eV at −1. In that cell they and the perfect crystal were last relaxed with four k-points in place of one, which by itself changed their energies by up to 0.03 eV. HSE06 wasn't run in that cell, and its energies at those charges are given the same changes. A still larger cell might move a level by up to as much again, either way. Any other charge takes the change of the nearest one that was repeated, or of that one's earlier structure where the larger cell chose another.", "As the Fermi level rises through the gap, the defect's charge seems to go from +2 to −1. (+2/−1) isn't settled: at a charge of +1, a further electron may well be held like the one before it, but this method can't show by how much. Whatever that state's energy, the charges +2 and 0 cross 0.60 eV above the valence-band top and 0.13 eV below the conduction-band bottom. The charge of −1 may not be stable at all, since the state at a charge of +1 may lie lower.", "Counting from the valence-band top, the study from r²SCAN+rVV10's energies, in HSE06's gap of 0.76 eV on r²SCAN's structure, has (+2/−1) at 0.57 eV.", "The defect's own relaxation in HSE06 gained 0.11 eV at +5, 0.03 eV at +2, 0.10 eV at +1, 0.05 eV at 0, 0.06 eV at −1 and 1.58 eV at −3.", "The following capture's numbers are only for information, and aren't settled, since one of its two states isn't counted as stable. At a charge of −1 the defect can capture a hole from the valence-band top, which frees 0.54 eV. Its luminescence isn't settled, since with the atoms held the charge of 0 didn't stay on the defect, so these numbers are only for information. The atoms then rearrange, by 32.2 amu^½ Å in mass-weighted distance, and give 0.11 eV to phonons, so the emission peaks at 0.43 eV. An atom moves by 1.5 Å or more, even to the nearest copy of the final structure. Any error in HSE06's gap passes into these energies. So this capture's relaxation may include a step from one well to another, which one pair of parabolas doesn't describe, and no phonon energy, Huang–Rhys factor, barrier or width is given. This capture is at the level (0/−1), 0.54 eV above the valence-band top and 0.19 eV below the conduction-band bottom. That isn't among the levels above, since the state at a charge of 0 misses being stable by 0.04 eV where it comes nearest. In that state, with five unpaired electrons and 90% of the atoms' spin on one Mn, it has 1 As at 2.51 Å and 3 Te at 2.69 to 2.72 Å, and one As atom has moved 1.4 Å away from it.", "At a charge of +5, +1, −1 and −3 at least one starting structure didn't settle, or moved atoms too far out for this cell, and is left out. Where Mn has a partly filled d or f shell, its levels are less sure, since its starting structures and spins come mostly from semilocal functionals, and a hybrid too can misplace such a shell.", "These further numbers aren't settled. By HSE06's own states, at +5, +2, +1, 0, −1 and −3, (+2/−1) lies 0.15 eV below the conduction-band bottom, and (+2/+1) lies 0.13 eV inside the conduction band."], "on DD-RSH-CAM": ["Our DFT code then relaxed the perfect cell and nine of the defect's structures in DD-RSH-CAM, on the same lattice but without dispersion forces. The perfect cell's atoms moved by up to 0.02 Å, which gained 0.01 eV, and the defect's structures were given the same moves beforehand. The valence-band top and the gap of 0.60 eV are DD-RSH-CAM's by our DFT code for the crystal's own cell, whose atoms were relaxed likewise, but on a k-mesh and with its symmetry kept. That hardly changed the gap. DD-RSH-CAM's share of exact exchange falls from 100% at short range to 3% at long range, which is the inverse of the crystal's electronic permittivity, and is half way between at 0.4 Å.", "At each structure's end our DFT code searched for a lower electronic state, with the net spin free. The atoms were held in that search, so it can miss a state that is lower only once they have moved. At a charge of −3 it found a state 2.61 eV lower, with a net moment of 4.0 μB, which isn't counted, since a carrier is in a band or a wide orbital there, which gains too much by exchange with itself in so small a cell.", "Last, this hybrid relaxed the defect straight from each supplied structure. At −1 that gave the state that counts, whose gain on relaxing is from there.", "With r²SCAN+rVV10, VASP also relaxed the states that are stable or nearly so in a larger supercell, of 100 atoms whose images lie 14.6 Å apart, and corrected them likewise. That changed their energies by +0.09 eV at +2, +0.11 eV at +1, −0.01 eV at 0 and +0.41 eV at −1. In that cell they and the perfect crystal were last relaxed with four k-points in place of one, which by itself changed their energies by up to 0.03 eV. DD-RSH-CAM wasn't run in that cell, and its energies at those charges are given the same changes. A still larger cell might move a level by up to as much again, either way. Any other charge takes the change of the nearest one that was repeated, or of that one's earlier structure where the larger cell chose another.", "As the Fermi level rises through the gap, the defect's charge seems to go from +2 to 0, then −1. (+2/0) isn't settled: at a charge of +1, a further electron may well be held like the one before it, but this method can't show by how much. Whatever that state's energy, the charges +2 and 0 cross 0.54 eV above the valence-band top and 0.07 eV below the conduction-band bottom. The charge of 0 may not be stable at all, since the state at a charge of +1 may lie lower. (0/−1) isn't settled, and came out 0.56 eV above the valence-band top and 0.04 eV below the conduction-band bottom.", "Counting from the valence-band top, the study from r²SCAN+rVV10's energies, in HSE06's gap of 0.8 eV, has (+2/−1) at 0.57 eV. That puts (+2/−1) 0.19 eV below HSE06's conduction-band bottom.", "In DD-RSH-CAM some of the charge is in a band at a charge of +5, so that state is left out.", "The defect's own relaxation in DD-RSH-CAM gained 0.06 eV at +2, 0.23 eV at +1, 0.13 eV at 0, 0.15 eV at −1 and 0.19 eV at −3.", "At a charge of +5, +1, −1 and −3 at least one starting structure didn't settle, or moved atoms too far out for this cell, and is left out. Where Mn has a partly filled d or f shell, its levels are less sure, since its starting structures and spins come mostly from semilocal functionals, and a hybrid too can misplace such a shell.", "These further numbers aren't settled. By DD-RSH-CAM's own states, at +5, +2, +1, 0, −1 and −3, (+2/+1) lies 0.37 eV inside the conduction band."]}, "run_times": ["HSE06 single point, with a search for lower states, in our DFT code (50 atoms): 381 s on 8 vCPUs (AMD EPYC).", "HSE06 relaxation, with a search for lower states, in our DFT code, 10 runs (50 to 51 atoms): 371 to 7,898 s each on 8 vCPUs (AMD EPYC, Intel Xeon).", "HSE06 band edges of the host in our DFT code, 2 runs (10 atoms): 65 to 84 s each on 16 vCPUs (Intel Xeon).", "HSE06 relaxation of the host's own cell in our DFT code (10 atoms): 131 s on 8 vCPUs (Intel Xeon).", "DD-RSH-CAM single point, with a search for lower states, in our DFT code (50 atoms): 436 s on 8 vCPUs (AMD EPYC).", "DD-RSH-CAM relaxation, with a search for lower states, in our DFT code, 10 runs (50 to 51 atoms): 474 to 13,034 s each on 8 vCPUs (Intel Xeon).", "DD-RSH-CAM band edges of the host in our DFT code, 2 runs (10 atoms): 95 to 161 s each on 16 vCPUs (Intel Xeon).", "DD-RSH-CAM relaxation of the host's own cell in our DFT code (10 atoms): 118 s on 8 vCPUs (Intel Xeon).", "HSE06 relaxation, with a search for lower states, in our DFT code (51 atoms): 23 s on one H100.", "HSE06 single point, with a search for lower states, in our DFT code (51 atoms): 15 s on one H100.", "DD-RSH-CAM relaxation, with a search for lower states, in our DFT code (51 atoms): 34 s on one H100.", "HSE06 single point of a reference in our DFT code (29 atoms): 716 s on 8 vCPUs (AMD EPYC).", "r²SCAN+rVV10 single point, with a search for lower states, in our DFT code, 3 runs (50 to 51 atoms): 50 to 288 s each on 8 vCPUs (AMD EPYC, AMD EPYC 9755, Intel Xeon).", "r²SCAN+rVV10 single point of a reference in our DFT code (29 atoms): 79 s on 8 vCPUs (AMD EPYC)."]}